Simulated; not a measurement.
{"title": "Diffusion of Zn through Ni₂Al₃, by Ni vacancies", "series": ["Guests in Ni₂Al₃, on the Ni site", "Zn in intermetallic compounds, on a host atom's site"], "method": "Plane-wave PAW DFT in our DFT code, in a neutral periodic cell of the ideal crystal, of fixed size, at 0 K, with no zero-point energy or spin–orbit coupling. The learned potential PET-MAD-S 1.6 proposed starting structures, and gives none of the values. r²SCAN relaxed them with quicker settings: a 2×2×2 k-mesh, a smearing of 0.2 eV, coarser grids, larger cores for a host's late metals, and plane waves that fade out around 390 eV. r²SCAN's energies are single points at those structures, on a 6×6×6 mesh (interpolated from a coarser one) with that cutoff at 510 eV and a search for lower electronic and magnetic states, and are extrapolated from a smearing of 0.1 eV to none. PBEsol, RPBE and optB86b-vdW gave single points on the coarse mesh, with spin only where r²SCAN has moments and with those structures stretched to each one's own lattice, and take r²SCAN's correction for the mesh.", "search": "The potential found 26 forms and tried 53 paths between them. r²SCAN then made 18 relaxations, screened the saddles that could matter by single points, and made 7 climbing-image elastic bands, from bent starts. No saddle's vibrations were calculated. The search allows one vacancy, within 5.8 Å of the guest, and at most one host atom on a wrong site, so it leaves out clusters of vacancies. This is diffusion through the perfect lattice, while in a real film grain boundaries are often much faster.", "definitions": "The migration barrier is the highest saddle of the lowest path found on which the guest can travel without end, over the defect's lowest form. The pair has to travel as a whole, so the vacancy must also get round the guest, or leave it and come back. A binding energy is positive where the two attract. The activation energies are the highest saddle over the lone guest on its site, with and without the cost of making the vacancy, and hold at low temperature while few guests are paired. But where a vacancy costs less than the binding energy, most guests on these sites are paired in equilibrium, so the one with equilibrium vacancies counts from the pair, and equals the migration barrier. Clusters aren't allowed for. A guest that prefers another sort of site has to pay that difference too. A removed host atom goes to a reservoir at either of two limits. Each is where the host meets that pure element (face-centred cubic Ni; face-centred cubic Al) or, if that comes first, where the other element's vacancies cost nothing. Each method has its own limits, which are named as in r²SCAN. These are outer bounds, which ignore antisites, the host's other compounds and any that the guest would form. A relaxation volume is by how much the defect would swell the crystal at a fixed shape (which the bulk modulus also assumes), and directions are on the conventional cell's three axes.", "known_errors": "Against measurements, the main method's activation energies with equilibrium vacancies, taken at a pure element's chemical potential or midway between the two and not at these records' narrower limits, were 51% off on average (2.25 eV, and at worst 101% too high, for Mo in MoSi₂) for 10 cases in TiC, ZrC, NbC, NiAl, MoSi₂, TiSi₂, CoSi₂ and TiN, and 9 were too high. That misses our mark for the values. The other functionals erred alike. The cell's size and the search's limits explain a part. The rest, which wasn't tested, is probably that real samples are off stoichiometry, and diffuse by clusters of defects or along boundaries. So diffusion in a real film may be many decades faster. The barrier wasn't checked apart from the other terms. In tests, a final mesh 1.6 times as dense moved 9 barriers by 0.01 eV on average (0.4% of their size, and 0.03 eV at most), and 21 vacancies' formation energies by 0.03 eV on average (1.4% of their size, and 0.13 eV at most). Cells of twice the size moved 14 barriers by 0.09 eV on average (3.0% of their size, and 0.39 eV at most), and 12 vacancies' formation energies by 0.07 eV on average (2.3% of their size, and 0.29 eV at most). VASP in our DFT code's place moved 7 barriers by 0.01 eV on average (0.3% of their size, and 0.02 eV at most), and 4 vacancies' formation energies by 0.01 eV on average (0.3% of their size, and 0.02 eV at most). The search can miss a lower path or form. Of 53 routes that a test searched again, twice as hard and with other potentials, 4 ended with a saddle or a resting form over 0.1 eV lower, and 2 with one that much higher, by up to 23% of the barrier. Binding energies are less sure in proportion. The denser mesh moved 7 of them by 0.03 eV on average (9% of their size, and 0.06 eV at most), and the larger cells moved 10 by 0.04 eV (10%, and 0.14 eV at most).", "doubts": ["Some of these results are doubtful; see the notes after them."], "host": {"name": "Ni₂Al₃", "structure": "Ni₂Al₃ type", "space_group": "P-3m1 (164)", "r²SCAN lattice constants, Å": [4.005, 4.005, 4.869], "r²SCAN bulk modulus, GPa": 145, "supercell": "90 sites, at least 11.96 Å from their images", "formation energy, eV per atom": {"r²SCAN": -0.64, "PBEsol": -0.62, "RPBE": -0.6, "optB86b-vdW": -0.62}, "r²SCAN mean Bader charges, e": {"Ni": -2.75, "Al": 1.83}, "r²SCAN chemical potentials, in eV from the pure elements'": {"Ni-rich": {"Ni": 0.0, "Al": -1.06}, "Al-rich": {"Ni": -1.6, "Al": 0.0}}}, "values": {"migration barrier, eV": {"r²SCAN": 2.96, "PBEsol": 2.84, "RPBE": 2.62, "optB86b-vdW": 2.72}, "vacancy's formation energy, eV": {"against pure Ni": {"r²SCAN": 2.1, "PBEsol": 2.05, "RPBE": 1.93, "optB86b-vdW": 1.96}, "Ni-rich": {"r²SCAN": 2.1, "PBEsol": 2.05, "RPBE": 1.93, "optB86b-vdW": 1.96}, "Al-rich": {"r²SCAN": 0.5, "PBEsol": 0.5, "RPBE": 0.44, "optB86b-vdW": 0.42}}, "activation energy with equilibrium vacancies, eV": {"Ni-rich": {"r²SCAN": 4.95, "PBEsol": 4.78, "RPBE": 4.44, "optB86b-vdW": 4.57}, "Al-rich": {"r²SCAN": 3.35, "PBEsol": 3.23, "RPBE": 2.95, "optB86b-vdW": 3.03}}, "binding energy of the lowest pair, eV": {"r²SCAN": 0.11, "PBEsol": 0.11, "RPBE": 0.11, "optB86b-vdW": 0.11}, "activation energy at a fixed concentration of vacancies, eV": {"r²SCAN": 2.85, "PBEsol": 2.73, "RPBE": 2.51, "optB86b-vdW": 2.61}, "r²SCAN binding energy of a pair 5.77 Å apart, partly with the quicker settings, eV": -0.03, "the path's highest hop that moves the guest": {"in which": "the guest moves 2.91 Å", "its top over the lowest pair, eV": {"r²SCAN": 1.69, "PBEsol": 1.51, "RPBE": 1.39, "optB86b-vdW": 1.46}}, "directions": "That barrier is for travel within the (0 0 1) plane or any equivalent. A vacancy that goes further than 5.8 Å from the guest wasn't tried, and might open more directions at that barrier.", "migration barrier in all three dimensions (an upper bound), eV": {"r²SCAN": 2.99, "PBEsol": 2.88, "RPBE": 2.65, "optB86b-vdW": 2.76}, "agreement": "r²SCAN, PBEsol, RPBE and optB86b-vdW put the migration barrier from 2.62 to 2.96 eV, a spread of 11% of r²SCAN's value."}, "rates": {"about": "Each is log₁₀ of a rate in s⁻¹, as ν exp(−E/kT) with that functional's energy. ν is 5.6 THz, the frequency in a sine-shaped well of the limiting hop's r²SCAN height, length and mass. That leaves out the entropy and the number of equivalent hops, which can add two or more decades, and an error of 0.1 eV is 0.75 decades at 400 °C.", "one pair's passages over the highest saddle": {"100 °C": {"r²SCAN": -27.2, "PBEsol": -25.6, "RPBE": -22.7, "optB86b-vdW": -24.0}, "400 °C": {"r²SCAN": -9.4, "PBEsol": -8.5, "RPBE": -6.9, "optB86b-vdW": -7.6}, "800 °C": {"r²SCAN": -1.1, "PBEsol": -0.6, "RPBE": 0.4, "optB86b-vdW": -0.0}}}, "the lowest form, in r²SCAN": {"form": "The guest is on a site of Ni, 0.05 Å from its centre. Empty site: Ni (4.8 Å from the guest).", "guest's nearest atoms' distances, Å": {"Al": [2.53, 2.54, 2.54, 2.54, 2.58, 2.62, 2.62, 2.62], "Ni": [2.7, 2.7, 2.7]}, "guest's Bader charge, e": -1.45, "guest's Bader volume, Å³": 20.6, "guest's moment, μB": 0.0, "relaxation volume, Å³": 3.4, "atoms around the guest (x y z from it, Å)": "Al 0.00 0.00 -2.53; Al 2.07 1.20 -0.86; Al -2.07 1.19 -0.86; Al 0.00 -2.39 -0.86; Al 0.00 0.00 2.58; Al 2.10 -1.21 1.00; Al 0.00 2.42 0.99; Al -2.10 -1.21 0.99; Ni 1.98 -1.14 -1.44; Ni 0.00 2.28 -1.44; Ni -1.98 -1.14 -1.44"}, "the highest saddle, in r²SCAN": {"on a hop in which": "an atom of Ni moves 2.77 Å", "that atom's nearest atoms' distances, Å": {"Al": [2.21, 2.21, 2.25, 2.28]}, "guest's nearest atoms' distances, Å": {"Al": [2.46, 2.49, 2.53, 2.54, 2.54, 2.6, 2.67, 2.67], "Ni": [2.65, 2.68, 2.68]}, "guest's Bader charge, e": -1.58, "guest's Bader volume, Å³": 20.8, "guest's moment, μB": 0.0, "relaxation volume, Å³": 10.1, "atoms around the guest (x y z from it, Å)": "Al 0.16 0.09 2.45; Al 0.02 0.01 -2.49; Al 2.07 1.20 -0.82; Al 0.01 -2.40 -0.83; Al -2.07 1.21 -0.83; Al -2.05 -1.18 1.09; Ni -1.96 -1.13 -1.38; Al -0.01 2.46 1.03; Al 2.13 -1.24 1.03; Ni 0.00 2.29 -1.39; Ni 1.99 -1.14 -1.39"}, "path": {"about": "Energies here are r²SCAN's with the quicker settings, over form A, which is the lowest with the final ones. These hops can be repeated without end, and each round advances the guest by 2.0 Å along [1 0 0] on average.", "forms": {"A": {"energy, eV": 0.0, "form": "The guest is on a site of Ni, 0.05 Å from its centre. Empty site: Ni (4.8 Å from the guest)."}, "B": {"energy, eV": 0.13, "form": "The guest is on a site of Ni, 0.02 Å from its centre. Empty site: Ni (4.1 Å from the guest)."}, "C": {"energy, eV": 0.94, "form": "The guest lies off the sites, 2.38 Å from the nearest. Empty sites: Ni (2.9 Å from the guest), Ni (2.9 Å from the guest)."}}, "hops": [{"from": "A", "to": "B", "in which": "an atom of Ni moves 2.77 Å", "top, eV": 2.94}, {"from": "B", "to": "C", "in which": "the guest moves 2.91 Å", "top, eV": 1.66}, {"from": "C", "to": "B", "in which": "the guest moves 2.91 Å", "top, eV": 1.66}, {"from": "B", "to": "A", "in which": "an atom of Ni moves 2.77 Å", "top, eV": 2.94}]}, "notes_on_the_results": {"doubts": ["A host atom's hop limits the path, and atoms can take wrong sites well under its top. Cycles with two host atoms on wrong sites weren't tried, so the barrier is an upper bound."]}, "run_times": ["r²SCAN relaxation of the perfect supercell, in our DFT code (90 atoms): 26 s on 16 vCPUs (AMD EPYC).", "r²SCAN single points at the full cutoff, on the fine mesh with a search for lower electronic states, and on the coarse mesh, in our DFT code, 10 runs (89 to 90 atoms): 24 to 44 s each on one H100.", "single points in PBEsol, RPBE, optB86b-vdW, in our DFT code, 4 runs (89 to 90 atoms): 9 to 38 s each on one H100.", "relaxations of a reference crystal or molecule in each functional, in our DFT code, 8 runs (1 to 5 atoms): 6 to 34 s each on 8 vCPUs (AMD EPYC, Intel Xeon).", "a search for forms and paths with the learned potential PET-MAD-S 1.6, which only proposes structures (89 atoms): 876 s on 8 vCPUs (AMD EPYC).", "a stretch of the search for the lowest path, which is many r²SCAN relaxations and elastic bands, in our DFT code (89 atoms): 97 s on one H100.", "a search for single sites' forms with the learned potential PET-MAD-S 1.6, which only proposes structures, 2 runs (89 to 90 atoms): 48 to 301 s each on 4 vCPUs (AMD EPYC, Intel Xeon).", "r²SCAN relaxations of one site, in our DFT code, 2 runs (89 to 90 atoms): 31 to 50 s each on 8 vCPUs (AMD EPYC, AMD EPYC 9755)."]}